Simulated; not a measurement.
{"formula": "MgSnO3", "space_group": "R-3", "property": "point defect", "of": {"defect": "Sb on Sn's site"}, "method": {"name": "DD-RSH-CAM supercell at one k-point, with the atoms held where r²SCAN left them after a search in PBEsol, and corrected for its size", "program": "VASP 6.6.1, with our DFT code for the band gap and the permittivities, and pydefect 0.10.1 for the correction", "known_error": "Seventeen donors' levels were 0.19 eV from measured ones on average, but the six deeper than 0.1 eV were 0.4 off and the worst 1.7."}, "notes": ["Charges from +1 to −1 were calculated, in a supercell of 80 atoms whose images lie 10.5 Å apart. There, at one mean-value k-point, away from Γ, VASP relaxed eleven defect structures with PBEsol, and then, with r²SCAN, the best at each charge that the defect held. A relaxation stops, often at its first step in the second functional, once it is predicted to gain under 4 meV more in the first or 8 meV in the second, and that gain is counted. One that runs out of steps may have up to 50 meV left. The size correction (after Kumagai and Oba) uses a static permittivity of 9.7 to 10.4 by axis.", "VASP then ran DD-RSH-CAM on four of the defect's structures and on the perfect cell, with the atoms held. Those are the states that were stable in r²SCAN or might become so, and the hybrid hasn't tested any other charge. The valence-band top is the perfect cell's highest level, moved by r²SCAN's step from its k-point to the true top, and the gap of 6.0 eV is DD-RSH-CAM's by our DFT code. These values leave out spin–orbit coupling, which hardly changes the ground state's gap. DD-RSH-CAM's share of exact exchange falls from 100% at short range to 28% at long range, which is the inverse of the crystal's electronic permittivity, and is half way between at 0.3 Å.", "Only the nearest neighbours are listed, so longer bonds may be left out.", "In our tests on nine oxides of Zn, Cd or main-group metals, DD-RSH-CAM's gap was always wider than the measured one, by 0.7 eV on average. So this gap may be too wide, and levels may lie nearer one edge or both than is given.", "The remaining notes are on the crystal's structure and ground state.", "The gap in r²SCAN is typically 20 to 30% too narrow, by our tests."], "caution": "Some of these results are doubtful; see the notes after them.", "structure": {"cell": {"a": 5.265, "c": 14.102}, "sites": [["Mg", "6c", 0, 0, 0.1435], ["Sn", "6c", 0, 0, 0.3523], ["O", "18f", 0.0056, 0.3031, 0.2512]], "relaxed_in": "r²SCAN", "starting_structure": "a calculated one from the Materials Project"}, "values": {"host_band_gap_eV": 6.03, "stable_charges": null, "transition_levels": [{"charges": "+1/-1", "above_valence_band_eV": null, "below_conduction_band_eV": null}]}, "ground_state": {"method": "r²SCAN", "program": "our DFT code", "energy_above_hull_meV_per_atom": 9, "magnetic_order": "none"}, "notes_on_the_results": {"notes": ["As the Fermi level rises through the gap, the defect's charge seems to go from +1 to −1. (+1/−1) isn't settled: at a charge of 0, the study in r²SCAN, with self-interaction taken out, traps its electron, and the hybrid binds it less than that study does, and by under 0.6 eV if at all, on a structure from that study. Whatever that state's energy, the charges +1 and −1 cross 5.78 eV above the valence-band top and 0.24 eV below the conduction-band bottom, so the donor level is at least that deep. The charge of −1 may not be stable at all, since the state at a charge of 0 may lie lower.", "Counting from the valence-band top, the study from r²SCAN's energies, in HSE06's gap of 4.5 eV, has (+1/0) at 3.80 eV. That puts (+1/0) 0.71 eV below HSE06's conduction-band bottom. That study's energy at a charge of 0 isn't plain r²SCAN's, whose self-interaction tends to spread a carrier. The trapped electron's energy is taken from its orbital, as calculated in the same structure without that carrier. Not all of that study's levels are settled.", "At a charge of +1, it has 6 O at 1.98 to 2.05 Å, where Sn had 6 O at 2.03 to 2.13 Å. At a charge of −1, it has 6 O at 2.21 to 2.30 Å, where Sn had 6 O at 2.03 to 2.13 Å.", "At a charge of +1, DD-RSH-CAM leaves a force of 0.7 eV/Å, net of any in the perfect cell, on an atom, so that state might gain up to some tenths of an eV by relaxing. With self-interaction taken out, the study in r²SCAN traps an electron 0.71 eV from the conduction-band bottom, at a charge of 0. Methods can differ by half an eV or more on such a carrier, even on one structure.", "These further numbers aren't settled. A state at a charge of 0 isn't counted, since a carrier is bound less than in r²SCAN with its self-interaction taken out. If it is counted, then by DD-RSH-CAM's own states, at +1, 0 and −1, the metastable (+1/0) lies 0.08 eV below the conduction-band bottom.", "No starting structure put a second electron into the first one's distortion, so a state with two may lie lower than any here, which would deepen its level or add one."]}, "run_times": {"this_property": ["Our DFT code, r²SCAN DFPT permittivity and Born charges with their ground state (10 atoms, 98 k-points, further k-points of its own for the field's response): 9 s on 16 vCPUs (AMD EPYC).", "Our DFT code, RPA@r²SCAN dielectric matrix at one q-point with its ground state (10 atoms, 4 k-points, 1,013 empty bands, 150 eV screening cutoff): 3 s on 16 vCPUs (AMD EPYC).", "Our DFT code, DD-RSH-CAM single point (10 atoms, 4×4×4 k-mesh): 9 s on 16 vCPUs (AMD EPYC).", "Our DFT code, DD-RSH-CAM's screened stand-in single point with band energies (10 atoms, 4×4×4 k-mesh, bands at 2 k-points): 20 s on 16 vCPUs (Intel Xeon).", "Our DFT code, r²SCAN single point (10 atoms, 98 k-points): 7 s on 4 vCPUs (Intel Xeon Platinum 8259CL).", "Our DFT code, HSE06 single point with band energies (10 atoms, 4×4×4 k-mesh, bands at 2 k-points): 11 s on 16 vCPUs (AMD EPYC).", "Our DFT code, r²SCAN single point with band energies (10 atoms, 196 k-points, bands at 4 k-points): 7 s on 4 vCPUs (Intel Xeon Platinum 8488C).", "Our DFT code, r²SCAN DFPT Γ-point phonons, permittivity and Born charges with their ground state (10 atoms, 98 k-points, further k-points of its own for the field's response): 9 s on 16 vCPUs (AMD EPYC).", "pydefect, finite-size charge corrections, 16 runs: 2 to 3 s each on 4 vCPUs (AMD EPYC), summing to 35 s.", "Its runs, timed or not, include those on the perfect crystal, and the semilocal search for the defect's structures."]}}